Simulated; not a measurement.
{"material": "amorphous SiO₂/largely crystalline HfO₂ with an oxide layer of 50% Pr and 50% Zr", "family": "dipole layers between amorphous silica and largely crystalline hafnia", "design": {"dopant": "Zr", "codopant": "Pr", "share": 50}, "added_cations_1e14_per_cm2": {"Pr": 3.63, "Zr": 3.63}, "method": "Learned potentials made this structure. NEP89 quenched the two films, and PET-MAD relaxed them, and then, with every mass set to 25 u, melted the middle of the stack at 5000 K, held it at 3200 K for 4.5 ps, cooled it to 1400 K in 9 ps and then to 100 K, and relaxed it. r²SCAN in our DFT code at 500 eV (PAW, Γ point, dipole correction) then relaxed it for up to 12 steps, towards 0.12 eV/Å. Atoms tagged 0 stayed where the potentials put them, and those tagged 2 moved as one body. The undoped stacks' and crystalline oxides' values were calculated beforehand in our DFT code, with the same PAW files. A threshold shift is the vacuum step of a blank, which is the same stack with a layer of HfO₂, less this stack's. The learned potential is poor for open 4f shells, so it melted La in place of Pr, and only the DFT relaxation tells the two apart. There Pr is trivalent, with its 4f electrons held in the core, so their levels are left out of the gap.", "check_against_measurements": "This method missed its check: for six elements, differences between mean shifts were 0.32 V off, where 0.25 was allowed and predicting no change gives 0.44. That supports a large change's direction, and not its size. The other quantities are unchecked. No measured shift was compared for Pr. No measured shift was compared for Zr.", "limits": "There is no silicon channel, gate metal or fixed charge, and the layer was put at the interface by hand. The potentials have no explicit long-range electrostatics. PET-MAD's energies favour large dipoles more than r²SCAN's do, so it probably exaggerates differences between layers. The slab's free faces can set its gap. The melt's height is fixed by an assumed volume for each oxide, which the added thickness mostly repeats.", "note": "This is one small glass. Its step scatters from glass to glass by 0.6 to 1.2 V, depending on the layer, so only the mean of many is a prediction. A state's shares are as our DFT code divides it among the atoms, and another division would give other shares.", "caution": "Some of these results are doubtful; see the notes after them.", "zero_of_the_shifts": "The blank only adds HfO₂ to HfO₂, which should shift nothing, yet its vacuum step lies 0.26 ± 0.05 V from that of the stack with no layer, for an unknown cause. So the zero of these shifts is unsure by about that much, and those from the blank were mostly more negative than the measured ones.", "threshold_shift_of_all_cells_V": {"mean": -0.477, "standard_error": 0.066, "cells": 127, "mean_from_the_stack_with_no_layer": -0.214}, "r2SCAN": {"vacuum_step_hafnia_less_silica_eV": -1.079, "slab_gap_eV": 4.209, "highest_filled_state_shares": {"O": 0.96, "Si": 0.01, "Hf": 0.01, "Zr": 0.01, "Pr": 0.01}, "lowest_empty_state_shares": {"O": 0.4, "Si": 0.0, "Hf": 0.6, "Zr": 0.0, "Pr": 0.0}, "threshold_shift_V": 0.532, "largest_force_left_eV_per_angstrom": 0.093, "dopants": {"Pr": {"effective_coordination_number": 5.55, "oxygen_bond_angstrom": 2.42, "share_of_its_oxygens_on_Si": 0.47, "share_of_its_oxygens_on_Hf": 0.41}, "Zr": {"effective_coordination_number": 5.69, "oxygen_bond_angstrom": 2.119, "share_of_its_oxygens_on_Si": 0.47, "share_of_its_oxygens_on_Hf": 0.47}}, "Si_O_Si_bridges": 41, "oxygens_on_one_Si": 14, "O_O_bonds": 0}, "structure_from_the_learned_potentials": {"cell_angstrom": [10.5, 10.5, 29.0], "elements": "O O Si Si O O O O O Si O O O Si Si Si O O Si O Si O O Si O Si O Si O O O O O O O Si Si O Si O Si Si Si O O O Si Si O Si O O O O Si O O Si O O O O O O Si O O O O O Si O Hf O O O O Hf Hf Hf O O O O O Hf O Hf O Hf O O O O Hf Hf O O Hf O O O Hf Hf Hf O O O O Hf O O Hf O O Hf Hf O O O O O O O O Hf O Hf O O O O Hf O O O Hf Hf O Hf O O Hf O O O O Zr O Pr O Pr O Zr O O O O Pr O O Pr O Zr Zr O", "tags": "0101110001010011111010110011101101100000001000010100000110111011010100112212122211112121211122221212111212221122211211221221111211121221222112121111111111111111111111", "positions_angstrom": [[4.548, 9.423, 6.185], [9.885, 3.572, 9.193], [1.286, 8.733, 8.794], [0.572, 2.562, 9.678], [2.792, 3.62, 12.648], [3.691, 0.323, 10.261], [8.358, 1.677, 8.356], [8.595, 7.397, 7.649], [8.01, 4.345, 7.461], [4.415, 6.68, 10.163], [7.079, 8.586, 5.696], [0.058, 1.67, 10.922], [4.397, 6.359, 8.572], [4.321, 5.8, 7.076], [4.374, 1.629, 15.605], [3.005, 9.511, 10.964], [9.234, 8.79, 9.977], [7.349, 5.474, 12.338], [9.638, 4.562, 14.38], [0.946, 1.65, 8.338], [9.364, 7.409, 9.082], [2.76, 8.645, 8.107], [5.974, 1.323, 9.603], [3.066, 3.915, 11.096], [8.089, 6.135, 5.47], [7.242, 4.876, 6.116], [9.502, 10.116, 12.275], [4.375, 1.646, 9.652], [4.151, 0.106, 16.207], [6.336, 0.711, 5.214], [3.77, 8.098, 10.619], [3.651, 5.426, 10.89], [6.229, 2.314, 7.253], [3.683, 8.196, 15.065], [0.581, 1.261, 13.534], [0.662, 1.818, 6.727], [0.393, 9.435, 6.12], [3.767, 2.085, 8.188], [6.037, 2.273, 5.655], [2.039, 2.406, 6.151], [8.977, 3.139, 7.925], [6.831, 1.205, 8.254], [0.672, 7.116, 13.485], [0.237, 0.528, 5.821], [6.647, 10.227, 7.633], [4.456, 2.57, 5.515], [3.451, 2.866, 6.77], [9.38, 8.677, 11.596], [1.895, 8.942, 5.678], [9.92, 1.234, 12.36], [9.952, 2.892, 6.642], [6.951, 3.549, 5.144], [3.434, 4.455, 7.052], [9.718, 8.455, 5.526], [8.378, 7.651, 6.062], [4.311, 2.913, 10.682], [1.827, 3.492, 10.134], [3.227, 8.516, 6.533], [0.05, 7.634, 12.066], [8.023, 4.516, 14.722], [2.86, 9.724, 12.545], [3.613, 6.975, 6.206], [6.344, 9.301, 14.819], [5.983, 6.778, 10.557], [6.135, 9.835, 6.135], [8.573, 6.33, 10.023], [0.512, 7.299, 8.971], [7.95, 7.948, 12.042], [0.296, 9.447, 7.733], [5.799, 5.492, 6.51], [7.451, 6.572, 11.195], [1.537, 9.42, 10.228], [1.531, 0.133, 22.326], [5.366, 8.887, 21.847], [9.278, 6.937, 19.625], [0.163, 0.137, 23.799], [1.262, 7.108, 20.194], [9.368, 1.883, 23.427], [1.53, 7.133, 22.325], [9.368, 8.881, 23.429], [3.066, 1.551, 14.581], [6.368, 9.18, 18.093], [1.332, 0.064, 20.044], [8.98, 8.993, 18.109], [5.411, 7.136, 23.805], [7.693, 7.227, 18.142], [8.223, 0.133, 23.855], [5.416, 5.344, 19.667], [2.643, 1.883, 22.043], [10.496, 5.269, 19.759], [4.101, 3.727, 19.281], [6.49, 0.106, 20.226], [0.164, 7.136, 23.8], [8.223, 3.634, 23.854], [4.115, 8.882, 23.43], [6.78, 7.133, 22.331], [9.092, 6.704, 16.81], [0.116, 5.389, 21.842], [2.38, 10.455, 18.146], [7.891, 1.883, 22.043], [1.66, 7.041, 16.437], [9.333, 0.41, 19.738], [5.181, 8.788, 16.289], [1.531, 3.633, 22.326], [5.079, 8.898, 19.703], [8.222, 7.132, 23.856], [5.411, 0.135, 23.804], [7.892, 5.384, 22.042], [2.448, 4.15, 15.604], [5.271, 2.013, 19.708], [7.894, 8.882, 22.043], [5.412, 3.635, 23.806], [4.115, 5.382, 23.432], [4.064, 6.979, 19.756], [4.042, 0.347, 19.365], [4.116, 1.882, 23.432], [7.786, 0.236, 18.475], [6.537, 7.303, 20.077], [0.116, 8.887, 21.843], [5.365, 5.388, 21.848], [3.698, 8.731, 18.012], [0.163, 3.634, 23.798], [2.97, 3.634, 23.854], [1.658, 1.951, 18.168], [10.289, 3.698, 15.593], [0.259, 1.964, 19.698], [6.432, 3.652, 20.328], [6.78, 0.132, 22.332], [3.74, 5.674, 17.356], [1.249, 3.619, 20.329], [8.53, 1.154, 16.836], [2.971, 0.133, 23.854], [2.463, 7.007, 18.392], [0.116, 1.888, 21.841], [2.644, 8.883, 22.039], [1.092, 8.722, 18.28], [9.367, 5.383, 23.428], [6.779, 3.634, 22.331], [5.364, 1.888, 21.848], [2.789, 3.809, 17.642], [9.535, 3.54, 19.059], [2.97, 7.133, 23.853], [10.266, 8.818, 19.761], [2.643, 5.383, 22.041], [0.931, 8.489, 14.345], [2.015, 6.253, 13.563], [4.167, 2.552, 16.901], [1.493, 3.049, 14.101], [4.991, 5.442, 14.388], [6.051, 3.836, 13.31], [1.439, 10.125, 16.288], [7.995, 0.406, 14.681], [1.358, 5.217, 18.334], [0.012, 8.283, 16.353], [6.34, 7.169, 16.536], [6.925, 5.318, 18.336], [9.961, 6.237, 14.239], [10.46, 3.991, 13.109], [8.158, 3.548, 17.126], [9.012, 8.88, 15.145], [6.618, 1.921, 18.295], [7.579, 7.095, 14.584], [8.534, 1.868, 12.887], [3.243, 6.05, 15.187], [2.501, 9.881, 14.551], [5.779, 1.955, 14.857]]}, "structure_after_r2SCAN": {"cell_angstrom": [10.5, 10.5, 29.0], "elements": "O O Si Si O O O O O Si O O O Si Si Si O O Si O Si O O Si O Si O Si O O O O O O O Si Si O Si O Si Si Si O O O Si Si O Si O O O O Si O O Si O O O O O O Si O O O O O Si O Hf O O O O Hf Hf Hf O O O O O Hf O Hf O Hf O O O O Hf Hf O O Hf O O O Hf Hf Hf O O O O Hf O O Hf O O Hf Hf O O O O O O O O Hf O Hf O O O O Hf O O O Hf Hf O Hf O O Hf O O O O Zr O Pr O Pr O Zr O O O O Pr O O Pr O Zr Zr O", "tags": "0101110001010011111010110011101101100000001000010100000110111011010100112212122211112121211122221212111212221122211211221221111211121221222112121111111111111111111111", "positions_angstrom": [[4.548, 9.423, 6.185], [9.884, 3.588, 9.182], [1.286, 8.733, 8.794], [0.567, 2.573, 9.66], [2.75, 3.591, 12.6], [3.705, 0.317, 10.21], [8.358, 1.677, 8.356], [8.595, 7.397, 7.649], [8.01, 4.345, 7.461], [4.409, 6.675, 10.154], [7.079, 8.586, 5.696], [0.03, 1.664, 10.875], [4.397, 6.359, 8.572], [4.321, 5.8, 7.076], [4.342, 1.56, 15.411], [3.015, 9.513, 10.911], [9.188, 8.802, 9.918], [7.388, 5.435, 12.258], [9.607, 4.509, 14.215], [0.946, 1.65, 8.338], [9.368, 7.405, 9.068], [2.76, 8.645, 8.107], [5.984, 1.34, 9.606], [3.054, 3.914, 11.071], [8.089, 6.135, 5.47], [7.242, 4.876, 6.116], [9.384, 10.135, 12.2], [4.382, 1.654, 9.641], [4.143, 0.025, 15.99], [6.336, 0.711, 5.214], [3.768, 8.095, 10.587], [3.64, 5.42, 10.864], [6.229, 2.314, 7.253], [3.639, 8.092, 14.924], [0.45, 1.218, 13.479], [0.662, 1.818, 6.727], [0.393, 9.435, 6.12], [3.767, 2.085, 8.188], [6.037, 2.273, 5.655], [2.039, 2.406, 6.151], [8.977, 3.139, 7.925], [6.831, 1.205, 8.254], [0.644, 7.071, 13.331], [0.237, 0.528, 5.821], [6.647, 10.227, 7.633], [4.456, 2.57, 5.515], [3.451, 2.866, 6.77], [9.327, 8.685, 11.534], [1.895, 8.942, 5.678], [9.827, 1.258, 12.282], [9.952, 2.892, 6.642], [6.951, 3.549, 5.144], [3.434, 4.455, 7.052], [9.718, 8.455, 5.526], [8.378, 7.651, 6.062], [4.324, 2.915, 10.683], [1.84, 3.486, 10.086], [3.227, 8.516, 6.533], [0.016, 7.647, 11.939], [7.997, 4.435, 14.594], [2.887, 9.735, 12.481], [3.613, 6.975, 6.206], [6.286, 9.166, 14.575], [5.976, 6.768, 10.532], [6.135, 9.835, 6.135], [8.575, 6.313, 9.982], [0.512, 7.299, 8.971], [7.916, 7.929, 11.984], [0.296, 9.447, 7.733], [5.799, 5.492, 6.51], [7.45, 6.549, 11.137], [1.532, 9.44, 10.212], [1.529, 0.07, 22.097], [5.363, 8.824, 21.618], [9.285, 6.856, 19.388], [0.16, 0.073, 23.57], [1.261, 7.035, 19.976], [9.366, 1.819, 23.198], [1.528, 7.07, 22.096], [9.366, 8.818, 23.2], [2.996, 1.492, 14.449], [6.353, 9.126, 17.861], [1.337, 0.005, 19.836], [8.958, 8.905, 17.903], [5.409, 7.073, 23.576], [7.667, 7.141, 17.928], [8.22, 0.069, 23.626], [5.418, 5.269, 19.439], [2.64, 1.82, 21.814], [10.498, 5.195, 19.536], [4.11, 3.661, 19.08], [6.506, 0.042, 19.994], [0.161, 7.072, 23.571], [8.22, 3.57, 23.625], [4.113, 8.818, 23.201], [6.777, 7.07, 22.102], [9.05, 6.613, 16.578], [0.113, 5.325, 21.613], [2.366, 10.385, 17.972], [7.888, 1.82, 21.814], [1.621, 6.96, 16.25], [9.349, 0.356, 19.467], [5.165, 8.698, 16.079], [1.528, 3.57, 22.097], [5.08, 8.84, 19.478], [8.22, 7.069, 23.627], [5.409, 0.072, 23.575], [7.889, 5.321, 21.813], [2.419, 4.08, 15.456], [5.282, 1.954, 19.486], [7.891, 8.819, 21.814], [5.409, 3.572, 23.576], [4.112, 5.319, 23.202], [4.079, 6.92, 19.53], [4.051, 0.285, 19.159], [4.113, 1.818, 23.203], [7.779, 0.164, 18.233], [6.549, 7.238, 19.842], [0.114, 8.824, 21.614], [5.362, 5.324, 21.619], [3.68, 8.679, 17.813], [0.16, 3.571, 23.569], [2.968, 3.57, 23.625], [1.674, 1.89, 17.957], [10.271, 3.662, 15.435], [0.268, 1.91, 19.472], [6.438, 3.588, 20.104], [6.778, 0.069, 22.103], [3.741, 5.606, 17.149], [1.253, 3.552, 20.104], [8.459, 1.062, 16.559], [2.968, 0.069, 23.625], [2.457, 6.941, 18.177], [0.113, 1.824, 21.612], [2.642, 8.82, 21.81], [1.079, 8.649, 18.087], [9.365, 5.32, 23.199], [6.777, 3.57, 22.102], [5.362, 1.825, 21.618], [2.79, 3.738, 17.457], [9.559, 3.47, 18.804], [2.967, 7.069, 23.624], [10.252, 8.742, 19.543], [2.64, 5.32, 21.812], [0.91, 8.431, 14.201], [1.98, 6.202, 13.369], [4.192, 2.486, 16.71], [1.426, 2.968, 14.013], [4.971, 5.344, 14.199], [6.118, 3.723, 13.147], [1.391, 10.078, 16.142], [7.909, 0.286, 14.458], [1.376, 5.145, 18.136], [-0.027, 8.201, 16.169], [6.291, 7.077, 16.361], [6.934, 5.222, 18.115], [9.921, 6.176, 14.052], [10.418, 3.906, 12.954], [8.143, 3.459, 16.928], [8.979, 8.804, 14.962], [6.642, 1.876, 18.089], [7.566, 6.994, 14.432], [8.411, 1.886, 12.745], [3.236, 5.962, 14.982], [2.484, 9.806, 14.452], [5.736, 1.844, 14.622]]}, "notes_on_the_results": {"known_limit": "Where our DFT code holds a lanthanide's 4f shell in the core, it uses pslibrary's PAW files with an added f projector. That projector was set by agreement with VASP, so a repeat in VASP isn't wholly independent. "}, "run_times": ["melt and quench of 2 cells with the learned potential PET-MAD, 64 runs (166 atoms): 2,256 to 5,454 s each on 4 vCPUs (AMD EPYC, Intel Xeon).", "r²SCAN relaxation in our DFT code, 128 runs (166 atoms): 138 to 1,035 s each on 16 vCPUs (AMD EPYC, Intel Xeon).", "HSE06 single point in our DFT code, 4 runs (166 atoms): 427 to 1,024 s each on 16 vCPUs (AMD EPYC, Intel Xeon)."]}